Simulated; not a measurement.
{"formula": "Cu3TiO4", "space_group": "P2/m", "property": "phonon spectrum", "method": {"name": "harmonic phonons by finite displacements in r²SCAN+U", "program": "Our DFT code for the forces and phonopy 4.13 for the interpolation, with our own scripts for the force constants and sums", "known_error": "In our tests of r²SCAN, 11 of 136 crystals with a measured structure had an imaginary mode, and in 7 crystals whose lowest mode was at 20i to 73i cm⁻¹, VASP's lay within 9 cm⁻¹ of it."}, "notes": ["The force constants are from frozen waves at 8 distinct wavevectors, on a superlattice that is at least 11 Å across.", "In its magnetic state the force constants repeat in a cell 2 times the primitive one, in which modes are counted.", "The LO–TO splitting is from Born charges and ε∞ found by perturbation theory in our DFT code with PBEsol+U, on the crystal as relaxed in PBEsol+U, with a U of 7 eV on Cu, so the longitudinal modes and the highest frequency are less sure than the rest.", "The modes are counted in a larger cell than the crystal's primitive one, and each wave holds several of the crystal's own. So Γ, the zone's boundary and a wave that doubles the cell are here the larger cell's, and no frequency counts as the crystal's value at one of those.", "The dispersion's lines are in the reciprocal axes of the conventional cell, and run from Γ up to the wave that doubles the cell in which modes are counted, so each point also has the modes that are folded onto it. A point with * is interpolated, which is least sure for the lowest branches, and can make a real mode imaginary. At ζ = 0 the longitudinal modes have their shift for that direction. The moments make some equivalent directions unlike. Each line is only one of those, and its indices don't say which.", "A negative frequency is an imaginary one.", "Wavevectors q are in the reciprocal axes of the conventional cell.", "The remaining notes are on the crystal's structure and ground state.", "r²SCAN binds monovalent Cu in oxides too weakly against divalent Cu and the metal, by about 0.1 eV for each Cu atom in our test against measurement. So it makes Cu₂O unstable against CuO and Cu, though the real one is stable.", "r²SCAN+U can choose the wrong magnetic order, or give one to a crystal that really has none."], "caution": "Some of these results are doubtful; see the notes after them.", "structure": {"cell": {"a": 5.469, "b": 2.961, "c": 5.986, "beta": 108.76}, "sites": [["Cu", "1a", 0, 0, 0], ["Cu", "1e", 0.5, 0.5, 0], ["Cu", "1f", 0, 0.5, 0.5], ["Ti", "1g", 0.5, 0, 0.5], ["O", "2m", 0.1144, 0, 0.3295], ["O", "2n", 0.449, 0.5, 0.69]], "relaxed_in": "r²SCAN+U (U = 1.4 eV on Ti)", "starting_structure": "a calculated one from the Alexandria database"}, "values": {"has_imaginary_modes": true, "most_imaginary_frequency_cm-1": -58, "most_imaginary_at": "q = (1/2, 0, 0), in the larger cell", "highest_frequency_cm-1": 817, "dispersion_in_the_larger_cell_cm-1": {"(ζ, 0, 0)": {"ζ = 0": [0, 0, 0, 19, 46, 60, 62, 81, 83, 100, 103, 123, 130, 131, 136, 146, 170, 180, 185, 227, 248, 263, 277, 293, 297, 300, 302, 346, 358, 367, 400, 413, 424, 427, 436, 470, 477, 493, 512, 531, 550, 560, 605, 622, 704, 719, 729, 783], "ζ = 1/4*": [-20, 29, 35, 40, 62, 66, 73, 81, 84, 95, 102, 124, 131, 132, 139, 144, 176, 187, 199, 226, 251, 257, 267, 283, 290, 296, 325, 340, 351, 374, 403, 413, 416, 426, 436, 465, 479, 499, 506, 535, 549, 554, 600, 620, 705, 719, 728, 783], "ζ = 1/2": [-58, 44, 45, 58, 64, 70, 82, 84, 85, 90, 112, 124, 129, 133, 141, 160, 189, 192, 224, 224, 245, 254, 255, 262, 290, 298, 335, 336, 345, 377, 402, 412, 414, 429, 437, 454, 486, 493, 502, 541, 546, 548, 596, 617, 705, 719, 727, 783]}, "(0, ζ, 0)": {"ζ = 0": [0, 0, 0, 19, 46, 60, 62, 83, 83, 100, 103, 125, 130, 131, 136, 153, 165, 180, 185, 228, 244, 248, 263, 293, 293, 302, 319, 356, 367, 395, 400, 413, 424, 432, 434, 470, 476, 493, 530, 550, 560, 574, 576, 622, 704, 719, 729, 783], "ζ = 1/4*": [43, 48, 56, 69, 71, 80, 85, 86, 94, 103, 112, 115, 137, 147, 153, 162, 198, 220, 227, 245, 255, 258, 274, 292, 313, 316, 329, 339, 371, 385, 392, 396, 398, 408, 411, 427, 463, 479, 536, 545, 552, 560, 612, 614, 709, 711, 753, 754], "ζ = 1/2": [-58, 44, 45, 58, 64, 70, 82, 84, 85, 90, 112, 124, 129, 133, 141, 160, 189, 192, 224, 224, 245, 254, 255, 262, 290, 298, 335, 336, 345, 377, 402, 412, 414, 429, 437, 454, 486, 493, 502, 541, 546, 548, 596, 617, 705, 719, 727, 783]}, "(0, 0, ζ)": {"ζ = 0": [0, 0, 0, 19, 46, 60, 62, 81, 83, 100, 103, 123, 126, 130, 136, 146, 168, 180, 185, 227, 248, 252, 263, 277, 293, 297, 302, 324, 357, 367, 396, 400, 413, 424, 434, 437, 470, 477, 493, 530, 550, 560, 603, 622, 719, 729, 768, 783], "ζ = 1/4*": [16, 28, 29, 37, 54, 67, 84, 86, 100, 102, 113, 116, 130, 131, 137, 152, 173, 183, 183, 216, 240, 255, 267, 282, 296, 304, 307, 317, 339, 374, 384, 410, 421, 422, 428, 434, 471, 477, 495, 505, 562, 573, 598, 617, 688, 737, 750, 807], "ζ = 1/2": [-35, 44, 45, 48, 48, 68, 85, 92, 97, 98, 101, 127, 129, 130, 132, 183, 186, 189, 212, 220, 247, 251, 259, 261, 297, 315, 317, 326, 333, 335, 389, 413, 418, 419, 431, 443, 464, 483, 489, 499, 561, 586, 596, 610, 669, 718, 759, 817]}}, "density_of_states": {"bin_width_cm-1": 50, "percent_of_modes": [3, 16, 11, 7, 7, 9, 6, 7, 10, 5, 4, 5, 3, 3, 2, 3, 1], "percent_imaginary": 0.3}, "mean_frequency_cm-1": null, "zero_point_energy_meV_per_atom": null, "vibrational_entropy_J_per_K_mol_atoms": null, "isochoric_heat_capacity_J_per_K_mol_atoms": null}, "ground_state": {"method": "r²SCAN+U", "program": "our DFT code", "energy_above_hull_meV_per_atom": 57, "magnetic_order": "antiferromagnetic"}, "notes_on_the_results": {"notes": ["There are imaginary modes at 2 of the 8 wavevectors that were calculated. The lowest calculated mode is 58i cm⁻¹ at q = (1/2, 0, 0). It has 73% of its kinetic energy on Ti, 14% on Cu and 14% on O, and moves the atoms mostly along c. Ti moves furthest. So the crystal would distort at 0 K, unless zero-point motion prevents it. Heat can make such a structure stable, which harmonic phonons can't show.", "At Γ the optical modes are at 19, 46, 60, 62, 81, 83, 100, 103, 123, 125, 130, 136, 146, 165, 180, 185, 227, 244, 248, 263, 277, 293, 297, 302, 319, 356, 367, 395, 400, 413, 424, 433, 437, 470, 477, 493, 530, 550, 560, 575, 622, 704, 719, 729 and 783 cm⁻¹. That is without the field of a longitudinal wave, which raises no mode above the highest.", "On the zone's boundary, where a wave doubles the cell, the lowest mode at each point is 58i cm⁻¹ at q = (1/2, 0, 0), 35i cm⁻¹ at q = (0, 0, 1/2), 21 cm⁻¹ at q = (1/2, 0, −1/2), 51 cm⁻¹ at q = (1/4, 1/4, 0) and 52 cm⁻¹ at q = (1/4, 1/4, −1/2).", "The sums over the modes don't count as values, since they need every mode to be real. With every imaginary mode, which is 0.3% of all, taken as a real one of the same size, the sums over the zone give a mean frequency of 317 cm⁻¹, a zero-point energy of 59.0 meV per atom, and at 298 K an entropy of 24.0 and a heat capacity of 19.9 J/(K·mol of atoms). The lowest gap in the spectrum runs from 625 to 665 cm⁻¹.", "The forces are those of its calculated antiferromagnetic order at 0 K.", "The remaining notes are on the crystal's structure and ground state.", "Another structure of this formula, one from the Materials Project in space group Pnnm, lies 21 meV per atom below the crystal.", "In its magnetic order, a distortion shifts atoms by up to 0.04 Å, which is averaged out in the structure that is given.", "The crystal has moments on Cu, which has no U, and in our tests on such compounds the gap in r²SCAN+U was typically a third of HSE06's."]}, "run_times": {"this_property": ["Our DFT code, r²SCAN+U single point, 239 runs (spin-polarised): from 1.9 min (32 atoms, 192 k-points) to 18 min (64 atoms, 96 k-points) on 16 vCPUs, summing to 27 h.", "Our DFT code, PBEsol+U single point, 3 runs (32 atoms, spin-polarised): from 13 s (30 k-points) to 50 s (120 k-points) on 16 vCPUs (AMD EPYC), summing to 81 s.", "Our DFT code, PBEsol+U search for the lowest filling of the orbitals (32 atoms, 8 k-points, spin-polarised, light settings): 96 s on 4 vCPUs (AMD EPYC).", "Our DFT code, PBEsol+U relaxation (32 atoms, 30 k-points, spin-polarised, 7 steps): 31 s on 16 vCPUs (AMD EPYC).", "Our DFT code, PBEsol+U single point with band energies, 3 runs (32 atoms, 120 k-points, spin-polarised): from 44 s (bands at 15 k-points) to 87 s (bands at 113 k-points) on 16 vCPUs (AMD EPYC), summing to 3.0 min.", "Our DFT code, PBEsol+U DFPT permittivity and Born charges with their ground state (32 atoms, 48 k-points, 96-point k-mesh for the field's response in a reduced basis, spin-polarised): 10 min on 32 vCPUs (AMD EPYC).", "phonopy, phonon spectrum and thermal properties from given force constants (16 atoms): 8 s on 4 vCPUs (AMD EPYC).", "phonopy, phonon density of states from given force constants (16 atoms): 4 s on 4 vCPUs (AMD EPYC).", "phonopy, phonon dispersion from given force constants (16 atoms): 2 s on 4 vCPUs (AMD EPYC).", "Together these used 435 vCPU-hours."]}}